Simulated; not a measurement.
{"formula": "La2Sb", "space_group": "P4/nmm", "property": "magnetic moments under pressure", "method": {"name": "r²SCAN+rVV10, from cells of slightly less and more volume with the shape and atoms relaxed, at 0 K", "program": "dft", "known_error": "In our tests of r²SCAN on three strongly magnetic metals, the net moment's fall with pressure was within 12% of the measured one in two of them, but three times too small in YFe₂, and in 29 crystals whose d ln m/d ln V was 1 or more, another meta-GGA found no magnetic order in half, and typically differed by a factor of two in the rest."}, "notes": ["The values leave out spin–orbit coupling.", "The remaining notes are on the crystal's structure and ground state.", "r²SCAN+rVV10 can give a metal moments that are too large, or that the real one lacks, and can choose the wrong order."], "structure": {"origin_choice": 2, "cell": {"a": 4.622, "c": 9.239}, "sites": [["La", "2a", 0.75, 0.25, 0], ["La", "2c", 0.25, 0.25, 0.3643], ["Sb", "2c", 0.25, 0.25, 0.7273]], "relaxed_in": "r²SCAN+rVV10", "starting_structure": "a calculated one from the Alexandria database"}, "values": {"log_moment_slope_with_log_volume": 0.32, "hydrostatic_bulk_modulus_GPa": 54.2}, "ground_state": {"method": "r²SCAN+rVV10", "program": "dft", "energy_above_hull_meV_per_atom": 39, "magnetic_order": "ferromagnetic"}, "notes_on_the_results": {"notes": ["With 2% less and more volume (steps of 0.02 in ln V), and the shape and atoms relaxed, in the same magnetic order, the pressure changes by +1.13 and −1.04 GPa, which is a bulk modulus of 54.2 GPa. Each 1% of volume changes a by 0.39% and c by 0.23%.", "The integral of the spin density's size, which is 0.26 μB per atom, changes by −0.73% when squeezed and by +0.54% when stretched, so d ln m/d ln V is 0.32. The net moment changes by −0.005 and +0.004 μB per formula unit.", "The remaining notes are on the crystal's structure and ground state.", "The crystal lies 39 meV per atom above another structure of this formula, a measured one (COD 2106121) in space group I4/mmm."]}, "run_times": {"this_property": ["r²SCAN+rVV10 relaxation in a fixed cell, 5 runs (6 atoms, 432 k-points, spin-polarised): from 18 s (3 steps) to 67 s (4 steps) on 16 vCPUs, summing to 2.7 min."]}}